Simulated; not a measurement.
{"formula": "(NH4)2MoF6", "space_group": "P-3m1", "property": "band gap", "method": {"name": "HSE06, without phonons or spin–orbit coupling", "program": "dft", "known_error": "In our one test on a magnet of a 4d or 5d metal HSE06's gap was about 2 eV wider than the measured one, and in 44 magnetic insulators of 3d metals it missed by 0.7 eV on average."}, "notes": ["The least direct gap is taken within one spin.", "An atomic sphere holds only a third to three quarters of a 4d or 5d ion's spin.", "The remaining notes are on the crystal's structure and ground state.", "r²SCAN+U+rVV10 can choose the wrong magnetic order, or give one to a crystal that really has none."], "caution": "The crystal's structure or ground state is in some doubt; see the notes after the results.", "values": {"band_gap_eV": 2.13, "gap_type": "indirect", "valence_top_at": "M", "conduction_bottom_at": "Γ", "least_direct_gap_eV": 2.2, "least_direct_gap_at": "M", "sizes_of_the_largest_moments_within_atomic_spheres_μB": {"Mo": 1.11}}, "structure": {"cell": {"a": 5.925, "c": 4.688}, "sites": [["N", "2d", "1/3", "2/3", 0.2958], ["H", "2d", "1/3", "2/3", 0.0777], ["H", "6i", 0.24, 0.76, 0.3726], ["Mo", "1a", 0, 0, 0], ["F", "6i", 0.1568, 0.8432, 0.7597]], "relaxed_in": "r²SCAN+U+rVV10 (U = 2.7 eV on Mo)", "starting_structure": "a calculated one from the Open Quantum Materials Database"}, "ground_state": {"method": "r²SCAN+U+rVV10", "program": "dft", "energy_above_hull_meV_per_atom": 0, "band_gap_eV": 1.8, "magnetic_order": "ferromagnetic", "kind_of_order_is_decided_in_this_method": false}, "notes_on_the_results": {"notes": ["Both edges belong to the majority spin.", "The remaining notes are on the crystal's structure and ground state.", "The magnetic order is undecided, since the lowest states are too close to rank with confidence.", "The gap depends on the order: in r²SCAN+U+rVV10 and on the same k-points, another state, with opposed spins and no net moment, has a gap that is 0.07 eV wider.", "The gap in r²SCAN+U+rVV10 may be too narrow, but a U on Mo or W can also open a gap in a crystal that is really a metal."]}, "run_times": {"this_property": ["HSE06 single point with band energies, 2 runs (17 atoms, 60 k-points, bands at 3 k-points, spin-polarised): 29 to 37 s each on 16 vCPUs (Intel Xeon).", "PBEsol+U single point, 2 runs (17 atoms, 3×3×3 k-mesh, spin-polarised): 7 to 8 s each on 4 vCPUs (Intel Xeon).", "PBEsol+U search for the lowest filling of the orbitals (17 atoms, 3×3×3 k-mesh, spin-polarised, light settings): 20 s on 4 vCPUs (Intel Xeon).", "Together these used 20 vCPU-minutes."]}}